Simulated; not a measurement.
{"material": "amorphous La₀.₆Si₀.₄O₁.₇ on 4H-SiC", "family": "amorphous insulators on GaN and silicon carbide", "design": {"channel": "4H-SiC", "host": "La", "guest": "Si", "share": 0.4, "nitrogen": 0}, "what": "one cell of amorphous La₀.₆Si₀.₄O₁.₇", "formula": "La22O63Si15", "method": "Quenched from the melt with the learned potential PET-MAD, which also gave the vibrations, and relaxed with its cell in r²SCAN (our DFT code). The gap with vibrations is from one snapshot, so its difference from the gap at rest is noisy. A gap is at Γ. It passes over one filled level for every 20 anions, and up to as many empty ones that are spread over fewer than ten atoms. The optical permittivity is from r²SCAN in VASP.", "check_against_measurements": {"summary": "Barriers for holes were compared with 18 photoemission values from three groups, mostly of simple oxides on GaN. A change of insulator within one group's values was 0.63 eV off, against 1.03 eV for predicting no change, but among the metal oxides alone it was hardly better than predicting no change. Barriers for electrons failed the same check (1.6 eV off, no better than no change), and oxynitrides, the interface's own dipole and the other properties are unchecked.", "properties": {"barrier for holes": {"bar": "missed, with an error in a change of 0.63 eV, where 0.5 was allowed and predicting no change gives 1.03", "least_change_taken_as_resolved": "0.65 eV"}}, "failed": {"barrier for electrons": "an error in a change of 1.63 eV, against a bar of 0.50 and 1.60 for predicting no change"}}, "known_limit": "Against 12 measured cases on GaN and SiC, ten of this method's conduction edges were within about 0.8 eV, as often high as low. MgO's was about 3 eV too low, and that of an oxide of Al and Ti 1.5 eV too high. So a change in the barrier for electrons between insulators was no better than predicting none.", "caveats": ["By our own rule, a cell is partly crystallised if its cations' strongest Bragg peak is over half a perfect crystal's. Glassy ones have 0.15 to 0.4 of it, and some lie between.", "The hybrid's gaps of these glasses can miss those of real films by about 2 eV either way. Silica's is 9.9 eV against a measured 8.9 (Afanas'ev and Stesmans, 2000), and MgO's barriers on GaN are 2.3 eV for holes and 0.1 for electrons, against a measured 1.2 and 2.8 (Supardan and colleagues, 2019)."], "quench_ps": 14.1, "partly_crystallised": false, "density_g_cm3": 4.927, "optical_permittivity_zz": 3.387, "gap_ev": {"r2scan": 4.683, "hse06": 5.804, "dielectric_dependent_pbe0": 6.959, "dielectric_dependent_pbe0_with_vibrations": 6.587}, "cations": {"La": {"anions_around": 7.045, "median_bond_angstrom": 2.505}, "Si": {"anions_around": 4.0, "median_bond_angstrom": 1.628}}, "largest_force_left_ev_angstrom": 0.04, "structure_from_learned_potential": {"lattice_angstrom": [[11.451, 0.0, 0.0], [0.0, 11.451, 0.0], [0.0, 0.0, 11.451]], "sites_fractional": [["O", 0.942, 0.8354, 0.0073], ["La", 0.3822, 0.4976, 0.8405], ["La", 0.5873, 0.9519, 0.9181], ["O", 0.7772, 0.5572, 0.6185], ["La", 0.6057, 0.6217, 0.0935], ["O", 0.747, 0.6419, 0.2254], ["O", 0.0438, 0.8074, 0.5513], ["La", 0.2305, 0.2643, 0.4695], ["O", 0.9066, 0.6409, 0.8845], ["Si", 0.9295, 0.8341, 0.4688], ["La", 0.8846, 0.7753, 0.2093], ["O", 0.9957, 0.488, 0.0313], ["O", 0.8846, 0.4068, 0.8512], ["O", 0.4209, 0.2646, 0.5766], ["O", 0.2468, 0.7169, 0.3919], ["La", 0.1033, 0.0047, 0.9759], ["O", 0.5295, 0.4802, 0.9662], ["O", 0.7722, 0.0635, 0.8941], ["La", 0.4439, 0.0728, 0.6711], ["O", 0.5517, 0.8656, 0.1096], ["O", 0.5821, 0.455, 0.2409], ["La", 0.0096, 0.1099, 0.2633], ["O", 0.3481, 0.7241, 0.9318], ["O", 0.3352, 0.306, 0.9146], ["O", 0.2718, 0.752, 0.7089], ["O", 0.163, 0.4684, 0.8241], ["O", 0.8173, 0.8853, 0.5378], ["O", 0.1489, 0.6623, 0.009], ["O", 0.0471, 0.6225, 0.2116], ["Si", 0.4121, 0.193, 0.9562], ["Si", 0.8837, 0.5113, 0.9453], ["Si", 0.3776, 0.7801, 0.7986], ["O", 0.3207, 0.6904, 0.1611], ["O", 0.8941, 0.7089, 0.4091], ["O", 0.1166, 0.9447, 0.7755], ["O", 0.2228, 0.4551, 0.392], ["Si", 0.3459, 0.7534, 0.2909], ["O", 0.6381, 0.9236, 0.7195], ["La", 0.694, 0.5631, 0.4067], ["O", 0.2939, 0.5017, 0.6432], ["O", 0.1105, 0.3497, 0.6256], ["O", 0.74, 0.2425, 0.0399], ["O", 0.5321, 0.4222, 0.707], ["Si", 0.7086, 0.2306, 0.5643], ["La", 0.4018, 0.6595, 0.5432], ["O", 0.0061, 0.0837, 0.6281], ["Si", 0.8566, 0.7772, 0.9133], ["La", 0.1346, 0.3112, 0.9668], ["La", 0.6179, 0.2585, 0.2233], ["O", 0.4622, 0.6844, 0.3301], ["Si", 0.2598, 0.7461, 0.044], ["Si", 0.8933, 0.3114, 0.3857], ["O", 0.1459, 0.1572, 0.1186], ["La", 0.0746, 0.5805, 0.4141], ["O", 0.7152, 0.884, 0.2806], ["O", 0.3285, 0.0832, 0.9823], ["Si", 0.1016, 0.5597, 0.0987], ["Si", 0.163, 0.4674, 0.682], ["O", 0.4779, 0.4822, 0.4815], ["O", 0.2218, 0.8757, 0.0685], ["O", 0.5529, 0.0431, 0.2734], ["O", 0.7577, 0.5115, 0.0025], ["Si", 0.626, 0.9506, 0.194], ["La", 0.6096, 0.9118, 0.4614], ["O", 0.7191, 0.7684, 0.9428], ["O", 0.0292, 0.2754, 0.379], ["La", 0.6914, 0.7142, 0.7043], ["O", 0.7418, 0.2533, 0.6999], ["La", 0.661, 0.3471, 0.8829], ["La", 0.3392, 0.085, 0.2009], ["O", 0.3395, 0.8927, 0.2933], ["La", 0.8999, 0.4096, 0.6477], ["La", 0.3709, 0.4557, 0.2607], ["La", 0.8222, 0.0254, 0.6969], ["O", 0.8384, 0.2446, 0.5041], ["O", 0.8745, 0.8302, 0.7824], ["O", 0.8833, 0.4488, 0.4163], ["O", 0.2361, 0.0875, 0.6322], ["La", 0.2171, 0.9258, 0.474], ["O", 0.0667, 0.5659, 0.6353], ["O", 0.7057, 0.0303, 0.1037], ["Si", 0.5049, 0.3782, 0.5742], ["O", 0.4103, 0.9138, 0.8134], ["O", 0.4818, 0.6918, 0.7563], ["O", 0.3814, 0.2644, 0.3038], ["O", 0.6042, 0.7163, 0.5249], ["La", 0.0705, 0.7447, 0.7447], ["O", 0.4165, 0.9218, 0.5371], ["O", 0.4808, 0.22, 0.078], ["O", 0.8259, 0.2516, 0.2789], ["O", 0.1087, 0.1605, 0.828], ["Si", 0.7944, 0.1134, 0.0246], ["O", 0.6529, 0.1033, 0.5499], ["O", 0.9772, 0.9143, 0.3589], ["Si", 0.1174, 0.0757, 0.7124], ["O", 0.5137, 0.1615, 0.8585], ["O", 0.9264, 0.0957, 0.0672], ["O", 0.2017, 0.4618, 0.1118], ["O", 0.6311, 0.3349, 0.5086], ["O", 0.1943, 0.086, 0.36]]}, "structure_after_r2scan": {"lattice_angstrom": [[11.333, 0.015, 0.079], [0.015, 11.539, 0.082], [0.079, 0.082, 11.56]], "sites_fractional": [["O", 0.921, 0.8177, 0.0078], ["La", 0.3878, 0.4927, 0.8559], ["La", 0.5749, 0.9474, 0.919], ["O", 0.7756, 0.5632, 0.619], ["La", 0.6066, 0.6346, 0.0987], ["O", 0.7495, 0.6551, 0.2309], ["O", 0.0456, 0.8144, 0.5644], ["La", 0.2472, 0.2777, 0.4629], ["O", 0.8951, 0.6294, 0.8822], ["Si", 0.9364, 0.8336, 0.4761], ["La", 0.8919, 0.7861, 0.2166], ["O", 0.9738, 0.4816, 0.0389], ["O", 0.8917, 0.4002, 0.8501], ["O", 0.4313, 0.2742, 0.5803], ["O", 0.2332, 0.7191, 0.3894], ["La", 0.0569, 0.9968, 0.977], ["O", 0.4487, 0.5362, 0.0305], ["O", 0.8062, 0.0478, 0.9092], ["La", 0.449, 0.075, 0.6675], ["O", 0.552, 0.8566, 0.112], ["O", 0.5896, 0.4534, 0.2472], ["La", 0.0104, 0.1142, 0.2782], ["O", 0.3068, 0.7269, 0.907], ["O", 0.3345, 0.2856, 0.9193], ["O", 0.272, 0.7729, 0.6804], ["O", 0.1701, 0.4584, 0.8239], ["O", 0.8164, 0.8787, 0.5404], ["O", 0.1238, 0.6567, 0.0055], ["O", 0.039, 0.6141, 0.2138], ["Si", 0.4459, 0.2037, 0.9547], ["Si", 0.8706, 0.502, 0.9434], ["Si", 0.3664, 0.7841, 0.7847], ["O", 0.2913, 0.6998, 0.1514], ["O", 0.9095, 0.7111, 0.4127], ["O", 0.1001, 0.9421, 0.7816], ["O", 0.2497, 0.4647, 0.3875], ["Si", 0.3271, 0.7499, 0.2807], ["O", 0.6351, 0.9312, 0.7204], ["La", 0.6948, 0.5651, 0.4082], ["O", 0.3034, 0.5102, 0.6514], ["O", 0.1225, 0.3573, 0.6151], ["O", 0.7849, 0.2312, 0.0456], ["O", 0.5454, 0.4076, 0.7331], ["Si", 0.7305, 0.2258, 0.5669], ["La", 0.3956, 0.6542, 0.53], ["O", 0.0094, 0.0832, 0.6271], ["Si", 0.8426, 0.7625, 0.9092], ["La", 0.128, 0.3057, 0.9637], ["La", 0.6217, 0.2651, 0.2148], ["O", 0.4428, 0.6714, 0.3089], ["Si", 0.2331, 0.7458, 0.0304], ["Si", 0.9008, 0.323, 0.3853], ["O", 0.1301, 0.1425, 0.1066], ["La", 0.079, 0.5689, 0.4081], ["O", 0.7185, 0.8992, 0.2706], ["O", 0.4148, 0.0837, 0.0204], ["Si", 0.0837, 0.5526, 0.0974], ["Si", 0.1711, 0.4689, 0.6828], ["O", 0.5073, 0.4929, 0.5138], ["O", 0.1951, 0.8767, 0.0475], ["O", 0.5391, 0.0375, 0.2727], ["O", 0.7356, 0.4951, 0.9863], ["Si", 0.6158, 0.9521, 0.1901], ["La", 0.6159, 0.9214, 0.4548], ["O", 0.7013, 0.7578, 0.9292], ["O", 0.0403, 0.2989, 0.3663], ["La", 0.6828, 0.721, 0.6941], ["O", 0.7661, 0.2329, 0.7023], ["La", 0.6888, 0.3107, 0.8799], ["La", 0.3316, 0.078, 0.2057], ["O", 0.3275, 0.8886, 0.2875], ["La", 0.902, 0.4207, 0.6462], ["La", 0.3739, 0.4616, 0.2202], ["La", 0.8303, 0.0139, 0.7011], ["O", 0.8597, 0.2513, 0.5059], ["O", 0.8704, 0.8184, 0.7814], ["O", 0.8841, 0.4573, 0.4194], ["O", 0.24, 0.0818, 0.6441], ["La", 0.2182, 0.9274, 0.4827], ["O", 0.0713, 0.5668, 0.6406], ["O", 0.6704, 0.0449, 0.0919], ["Si", 0.5241, 0.3799, 0.5961], ["O", 0.4032, 0.9147, 0.8111], ["O", 0.4727, 0.6925, 0.755], ["O", 0.3937, 0.2646, 0.2701], ["O", 0.5982, 0.7258, 0.5118], ["La", 0.0746, 0.7407, 0.7508], ["O", 0.4215, 0.9409, 0.5256], ["O", 0.5357, 0.2861, 0.0267], ["O", 0.8253, 0.2613, 0.2878], ["O", 0.1007, 0.1542, 0.8324], ["Si", 0.7982, 0.0931, 0.0415], ["O", 0.6711, 0.1041, 0.5415], ["O", 0.9843, 0.921, 0.3706], ["Si", 0.1154, 0.0719, 0.7173], ["O", 0.5301, 0.1588, 0.8449], ["O", 0.9008, 0.0363, 0.1204], ["O", 0.1855, 0.4549, 0.1057], ["O", 0.6517, 0.3374, 0.5321], ["O", 0.1968, 0.0964, 0.3696]]}, "run_times": ["r²SCAN and HSE06 on the channel's crystal in our DFT code (8 atoms): 8 s on 16 vCPUs (Intel Xeon).", "melt, quench and vibrations of the glass with PET-MAD, 6 runs (100 atoms): 1,531 to 2,599 s each on 4 vCPUs (AMD EPYC).", "r²SCAN relaxation of the glass in our DFT code, 6 runs (100 atoms): 172 to 604 s each on 16 vCPUs (AMD EPYC, Intel Xeon).", "levels of the glass in our DFT code, once with HSE06 and twice with dielectric-dependent PBE0, 6 runs (100 atoms): 292 to 605 s each on 16 vCPUs (AMD EPYC, Intel Xeon).", "melt and quench of the insulator on the channel with PET-MAD, 10 runs (269 atoms): 635 to 2,319 s each on 16 vCPUs (AMD EPYC, Intel Xeon).", "r²SCAN relaxation of the stack in our DFT code, 10 runs (365 atoms): 213 to 415 s each on 16 vCPUs (AMD EPYC, Intel Xeon)."]}